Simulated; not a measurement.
{"formula": "Rb6ZnCoO5", "space_group": "Cm", "property": "orbital make-up of the electronic states", "method": {"name": "r²SCAN+U (U = 2.3 eV on Co), with Löwdin's projections of the states", "program": "our DFT code", "known_error": "In our tests on eleven compounds of Cr to Ni, VASP's U, which acts on other orbitals than our DFT code's, gave the d states 1 to 9 points more of the valence edge, in one made the lowest empty state another band's, and moved the d states' centre up by up to 0.4 eV and the anion's p down by up to 0.6 in the five where those were compared, while another choice of orbitals often changes a share by 10 to 60% of itself."}, "notes": ["Our DFT code projects the states on free atoms' orbitals, made orthogonal by Löwdin's method, and our own script averages over energy, so counts and shares are approximate.", "A shell's centre is the mean energy of the middle 80% of its filled states, over all its element's atoms, and its marks are the means around their 10% and 90% points. Its count includes its share of the bonds, so a formally empty shell has one too.", "What a shell has below the lowest energy that is counted, as in the 2s bands of N, O and F, is left out, so its count can be short.", "In our tests against measurement (in arXiv:1505.05245 and arXiv:2007.11150), r²SCAN put the d states of Zn and Cd 1.6 to 3.2 eV too high.", "Energies are from the valence-band top, and states are counted down to −12 eV, or −17 for Rb 4p and Zn 3d. A shell may have gaps between its marks, so its centre is a mean and needn't be a level. Weight in a distant band can pull a mark far out, and the centre too.", "The U lowers the filled states of the shell that it acts on and raises the empty ones, so these figures depend on its size.", "The shares of the highest filled and the lowest empty state are means over any states that are degenerate with them. Those within 0.3 eV can differ, since a flatter band nearby can outweigh that state.", "These states are calculated without spin–orbit coupling, which would split Rb 4p.", "The remaining notes are on the crystal's structure and ground state.", "In our tests on oxides, the gap in r²SCAN with a U missed measured ones by 0.5 eV on average, and was about as often too wide as too narrow.", "r²SCAN+U can choose the wrong magnetic order, or give one to a crystal that really has none."], "caution": "Some of these results are doubtful; see the notes after them.", "structure": {"cell": {"a": 7.105, "b": 11.893, "c": 6.874, "beta": 93.78}, "sites": [["Rb", "2a", 0, 0, 0], ["Rb", "2a", 0.2893, 0, 0.6365], ["Rb", "4b", 0.1398, 0.2895, 0.8273], ["Rb", "4b", 0.1435, 0.264, 0.3353], ["Zn", "2a", 0.8337, 0, 0.5229], ["Co", "2a", 0.4281, 0, 0.1487], ["O", "2a", 0.5909, 0, 0.3873], ["O", "4b", 0.3441, 0.136, 0.0573], ["O", "4b", 0.446, 0.3638, 0.6063]], "relaxed_in": "r²SCAN+U (U = 2.3 eV on Co)", "starting_structure": "a calculated one from the Open Quantum Materials Database"}, "values": {"filled_shells": {"Rb 4p": {"electrons_per_atom": 5.9, "centre_eV": -11.25, "lower_mark_eV": -12.0, "upper_mark_eV": -10.7}, "Zn 3d": {"electrons_per_atom": 9.9, "centre_eV": -5.54, "lower_mark_eV": -5.8, "upper_mark_eV": -3.8}, "Co 3d": {"electrons_per_atom": 7.2, "centre_eV": -2.92, "lower_mark_eV": -5.1, "upper_mark_eV": -0.2}, "O 2p": {"electrons_per_atom": 5.3, "centre_eV": -1.84, "lower_mark_eV": -4.1, "upper_mark_eV": -0.6}}, "shares_within_0.3_eV_of_the_valence_band_top_percent": {"O 2p": 59, "Co 3d": 33, "Zn 3d": 3, "the rest": 5}, "shares_within_0.3_eV_of_the_conduction_band_bottom_percent": {"O 2p": 7, "Co 3d": 4, "Zn 3d": 1, "the rest": 88}, "shares_of_the_highest_filled_state_percent": {"Co 3d": 52, "O 2p": 43, "Zn 3d": 2, "the rest": 4}, "shares_of_the_lowest_empty_state_percent": {"O 2p": 4, "Co 3d": 3, "Zn 3d": 1, "the rest": 92}, "other_spins_edge_below_the_valence_band_top_eV": 0.16, "other_spins_edge_above_the_conduction_band_bottom_eV": 0.21, "top_and_bottom_have_opposite_spins": true}, "ground_state": {"method": "r²SCAN+U", "program": "our DFT code", "energy_above_hull_meV_per_atom": 1, "magnetic_order": "ferromagnetic", "kind_of_order_is_decided_in_this_method": false}, "notes_on_the_results": {"notes": ["The highest energy at which Rb 4p holds most of the states is −10.45 eV, and the next band begins 4.40 eV above that.", "The rest of the states lies in shells that aren't named, such as most elements' outer s, or in no orbital, as between the atoms. At the conduction-band bottom it is so large that the named shells are a poor description. Most metals' empty p shells aren't projected on, so their neighbours' counts and shares take in part of that weight.", "The remaining notes are on the crystal's structure and ground state.", "The magnetic order is undecided, since the lowest states are too close to rank with confidence.", "The gap depends on the order: in r²SCAN+U and on the same k-points, another state, with opposed spins and no net moment, has a gap that is 0.11 eV wider.", "The electrons with a U may settle in several states, and this is the lowest that a search found in this cell."]}, "run_times": {"this_property": ["Our DFT code, r²SCAN+U single point with density of states (13 atoms, 4×4×4 k-mesh, 648-point k-mesh for the density of states, spin-polarised): 2.7 min on 16 vCPUs (Intel Xeon)."]}}